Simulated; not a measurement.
{"formula": "PbSnTeO6", "space_group": "P-31c", "property": "refractive index and optical absorption", "method": {"name": "r²SCAN by independent particles, moved to HSE06's gap, without excitons, local fields, phonons or spin–orbit coupling", "program": "dft", "known_error": "In our tests on 54 crystals with direct gaps over 1.2 eV, it missed the refractive index measured below the gap by 3% on average, while Abbe numbers were about a quarter too high, and absorption near the edge was often only half the measured."}, "notes": ["If p, d or f levels of Pb and Te form a band edge, spin–orbit coupling mixes them, which can shrink the spread between polarisations.", "The onsets share the error of HSE06's gap. In our tests on 31 oxides and halides of Zn, Cd, Ga, In, Ge, Sn or Sb, HSE06's gap was nearly always narrower than the measured one, by 0.55 eV on average.", "The remaining notes are on the crystal's structure and ground state.", "The gap in r²SCAN is typically 20 to 30% too narrow, by our tests.", "With spin–orbit coupling a gap in r²SCAN is usually too narrow, so it needn't be nearer the real one than the gap without."], "caution": "Some of these results are doubtful; see the notes after them.", "values": {"refractive_index_at_long_wavelengths": 1.99, "electronic_permittivity": 3.97, "refractive_index_at_589_nm": 2.05, "birefringence_at_long_wavelengths": 0.004, "birefringence_at_589_nm": 0.005, "abbe_number": 24, "onset_of_direct_absorption_at_1_per_μm_eV": 3.67, "onset_above_band_gap_eV": 0.43, "onset_of_direct_absorption_at_10_per_μm_eV": 4.4, "direct_absorption_at_589_nm_per_μm": 0, "efficiency_of_an_ideal_solar_cell_0.5_μm_thick_by_direct_absorption_percent": 0.5}, "structure": {"cell": {"a": 5.348, "c": 10.741}, "sites": [["Pb", "2b", 0, 0, 0], ["Sn", "2c", "1/3", "2/3", 0.25], ["Te", "2d", "2/3", "1/3", 0.25], ["O", "12i", 0.0184, 0.3869, 0.6477]], "relaxed_in": "r²SCAN", "starting_structure": "a calculated one from the Alexandria database"}, "ground_state": {"method": "r²SCAN", "program": "dft", "energy_above_hull_meV_per_atom": 0, "magnetic_order": "none"}, "notes_on_the_results": {"notes": ["Every transition is moved up by 0.77 eV, which makes the least direct gap 3.64 eV, as in HSE06. The band gap in HSE06 is 3.24 eV, and without phonons nothing is absorbed between the two.", "The transition across r²SCAN's least direct gap, at Γ, is allowed: its Kane energy 2|p|²/m is 2.19 eV, as a mean over polarisations (0.00 across c and 6.6 along c).", "Some polarisation reaches 1 per μm at 3.64 eV, and at 4.32 eV all of them do, a spread of 0.67 eV. By axis, it is first reached at 4.32 eV across c and 3.64 eV along c.", "Up to 11 eV, the mean ε₂, smoothed by 0.1 eV, has peaks of 2.5 at 4.7 eV, 3.6 at 6.0 eV, 4.4 at 7.7 eV and 3.8 at 10.4 eV.", "Spin–orbit coupling, which is left out, narrows the least direct gap by 0.12 eV, and may move the onsets by as much."]}, "run_times": {"this_property": ["HSE06 single point with band energies (18 atoms, 48 k-points, bands at 2 k-points): 59 s on 16 vCPUs (AMD EPYC).", "r²SCAN single point with independent-particle optics (18 atoms, 75 k-points, 137 bands, k·p interpolation between the k-points): 33 s on 4 vCPUs (AMD EPYC).", "r²SCAN single point with independent-particle optics (18 atoms, 75 k-points, 1 k-point for the optics, 30 empty bands): 11 s on 4 vCPUs (AMD EPYC).", "Together these used 19 vCPU-minutes."]}}